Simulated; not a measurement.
{"formula": "Tl3U3NpS8", "space_group": "R-3m", "property": "magnetic ground state among collinear orders", "method": {"name": "r²SCAN+rVV10", "program": "dft", "known_error": "On compounds of Ce, Yb and the actinides in our tests, it told rightly whether a magnet has a net moment or is an antiferromagnet in 29 of 41, and gave moments to 30 of 43 that have no magnetic order."}, "notes": ["The moments are spins alone, and a site's is that within a sphere whose radius is about 0.4 of its atom's shortest bond.", "A label such as S1 counts that element's sites, in the structure's order.", "The values with spin–orbit coupling rest on a further run, with no atom moved and the spins started along c. All the others leave it out. A small change in an actinide's spin doesn't show that the coupling matters little.", "The polarisation is averaged over about 0.1 eV.", "A partly filled 5f shell has several states in r²SCAN, and a calculation can end in one that is up to 0.1 eV per atom above the lowest, with another gap and another ranking of the magnetic orders.", "The moments on uranium and neptunium are the spins alone, without the orbital moment, which opposes the spin and is usually as large or larger. The real moments on uranium and neptunium, and their order, may be quite different, or they may vanish.", "r²SCAN+rVV10 can give a metal moments that are too large, or that the real one lacks, and can choose the wrong order."], "caution": "Some of these results are doubtful; see the notes after them.", "values": {"magnetic_order": "ferromagnetic", "kind_of_order_is_decided_in_this_method": false, "net_moment_μB_per_formula_unit": 12.0, "magnetisation_T": 0.33, "site_moments_μB": {"U": 2.36, "Np": 3.56, "S1": -0.04, "S2": -0.05}, "spin_polarisation_at_fermi_level_percent": 100, "whole_band_gap_of_the_insulating_spin_eV": 2.55, "with_spin_orbit": {"sizes_of_spin_moments_μB": {"U": 2.2, "Np": 3.4}, "net_spin_moment_μB_per_formula_unit": 11.51}, "without_it_on_the_same_k_points": {"sizes_of_spin_moments_μB": {"U": 2.36, "Np": 3.56}, "net_spin_moment_μB_per_formula_unit": 12.0}, "list_of_orders": [{"order": "spins opposed in none of the U–U pairs at 4.08 Å, none of the Np–U pairs at 4.08 Å and all of the U–U pairs at 7.75 Å", "energy_meV_per_magnetic_atom": -0.3}, {"order": "spins opposed in none of the U–U pairs at 4.08 Å, none of the Np–U pairs at 4.08 Å and half of the U–U pairs at 7.75 Å", "energy_meV_per_magnetic_atom": -0.1}, {"order": "parallel spins", "energy_meV_per_magnetic_atom": 0}]}, "structure": {"cell": {"a": 8.159, "c": 22.149}, "sites": [["Tl", "9d", 0.5, 0, 0.5], ["U", "9e", 0.5, 0, 0], ["Np", "3a", 0, 0, 0], ["S", "6c", 0, 0, 0.2661], ["S", "18h", 0.1652, 0.8348, 0.6003]], "relaxed_in": "r²SCAN+rVV10", "starting_structure": "a calculated one from the Alexandria database"}, "ground_state": {"method": "r²SCAN+rVV10", "program": "dft", "energy_above_hull_meV_per_atom": 53}, "notes_on_the_results": {"notes": ["By their coarse meshes of k-points, the list's energies can be several meV off.", "The magnetic order is undecided, since the lowest states are too close to rank with confidence. One of them has opposed spins and no net moment, and the values are for another.", "No state is clearly lower than this one, of those found from ten collinear starts. The list's distances and energies, per U or Np atom, are from rougher runs with fewer k-points, on the structure relaxed from parallel spins. With the full k-points, and relaxed only where that promised a gain, the best other state lies 0.2 meV per U or Np atom lower. That is so slight that parallel spins are shown by convention. The list leaves out further states, from +17.3 up.", "It is a half-metal, with its gap in the minority spin. r²SCAN puts the filled 5f levels of uranium and neptunium too high and the empty ones too low, which can close a gap, and then makes its magnetic order and spin polarisation unreliable.", "Spin–orbit coupling takes the ground state's density of states at the Fermi level from 0.23 to 0.36 per eV per atom."]}}